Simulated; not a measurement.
{"formula": "CdI2", "space_group": "P3m1", "property": "Seebeck coefficient against doping and temperature", "of": {"carriers": "holes"}, "method": {"name": "Boltzmann equation at a constant relaxation time, on HSE06's bands with spin–orbit coupling, as our own script fitted them to its levels and r²SCAN's", "program": "The DFT code and BoltzTraP2 26.3.1", "known_error": "In our only tests with gaps over 1 eV in r²SCAN, on three oxides and TiCoSb, whose gaps reach 2.2 eV, it fell short of all 14 measured coefficients, typically by a third. Our checks add no k-points between the lines that a note describes, so a value can occasionally be off by several times what they show, above all where many bands cross near an edge, as in a supercell."}, "notes": ["Each mass is that of one parabolic band with as many holes and the same conductivity or Seebeck coefficient.", "The values without an axis are for grains of all orientations side by side.", "While one sign of carrier conducts, the coefficient depends on how the relaxation time changes with energy, and not on its length. The second set of values has scattering in proportion to the density of states, which in doped crystals missed measurements by more, nearly always falling short, and sometimes had the wrong sign.", "Doping only moves the Fermi level in the static crystal's bands, which is crude at 10²¹ per cm³. Phonon drag and polarons are left out, and whether the crystal can be so doped or so heated isn't calculated.", "The remaining notes are on the crystal's structure and ground state.", "The gap of a halide in r²SCAN+rVV10 is typically 25 to 35% too narrow, by our tests.", "With spin–orbit coupling a gap in r²SCAN+rVV10 is usually too narrow, so it needn't be nearer the real one than the gap without."], "caution": "Some of these results are doubtful; see the notes after them.", "values": {"net_doping_per_cm3": [1e+18, 1e+19, 1e+20, 1e+21], "seebeck_coefficient_microvolt_per_K": {"300 K": [523, 332, 187, 78], "600 K": [688, 490, 302, 141], "900 K": [757, 559, 364, 182]}, "seebeck_coefficient_with_scattering_by_density_of_states_microvolt_per_K": {"300 K": [409, 216, 54, 33], "600 K": [551, 354, 170, 60], "900 K": [638, 440, 248, 97]}, "seebeck_coefficient_by_axis_microvolt_per_K": {"a": {"300 K": [507, 316, 169, 81], "600 K": [677, 480, 294, 141], "900 K": [755, 557, 362, 185]}, "c": {"300 K": [null, null, null, null], "600 K": [null, null, null, null], "900 K": [null, null, null, null]}}, "conductivity_over_relaxation_time_1e18_per_ohm_m_s": {"300 K": [0.028, 0.27, 2.2, 15], "600 K": [0.018, 0.18, 1.7, 14], "900 K": [0.014, 0.14, 1.4, 12]}, "conductivity_over_relaxation_time_by_axis_1e18_per_ohm_m_s": {"a": {"300 K": [0.037, 0.36, 2.7, 17], "600 K": [0.021, 0.21, 1.9, 15], "900 K": [0.016, 0.16, 1.6, 14]}, "c": {"300 K": [null, null, null, null], "600 K": [null, null, null, null], "900 K": [null, null, null, null]}}, "fermi_level_below_the_valence_band_top_eV": {"300 K": [-0.09, -0.02, 0.05, 0.16], "600 K": [-0.26, -0.14, -0.02, 0.13], "900 K": [-0.47, -0.29, -0.11, 0.09]}, "conductivity_mass_in_electron_masses": {"300 K": [1.0, 1.0, 1.3, 1.8], "600 K": [1.6, 1.6, 1.7, 2.1], "900 K": [2.0, 2.0, 2.1, 2.3]}, "seebeck_mass_in_electron_masses": {"300 K": [1.3, 1.3, 1.8, 2.7], "600 K": [2.3, 2.3, 2.4, 2.8], "900 K": [2.6, 2.6, 2.6, 2.7]}, "highest_power_factor_over_relaxation_time_1e10_W_per_m_K2_s": {"300 K": 11, "600 K": 27, "900 K": 40}, "doping_at_that_power_factor_per_cm3": {"300 K": 4e+20, "600 K": 9e+20, "900 K": 1e+21}, "seebeck_coefficient_at_that_power_factor_microvolt_per_K": {"300 K": 120, "600 K": 148, "900 K": 182}, "gap_of_these_bands_eV": 2.87}, "structure": {"cell": {"a": 4.247, "c": 20.684}, "sites": [["Cd", "1a", 0, 0, 0], ["Cd", "1a", 0, 0, 0.3334], ["Cd", "1b", "1/3", "2/3", 0.6666], ["I", "1a", 0, 0, 0.5835], ["I", "1b", "1/3", "2/3", 0.2503], ["I", "1b", "1/3", "2/3", 0.9169], ["I", "1c", "2/3", "1/3", 0.0832], ["I", "1c", "2/3", "1/3", 0.4165], ["I", "1c", "2/3", "1/3", 0.7498]], "relaxed_in": "r²SCAN+rVV10", "starting_structure": "a calculated one from the Materials Project"}, "ground_state": {"method": "r²SCAN+rVV10", "program": "dft", "energy_above_hull_meV_per_atom": 0, "magnetic_order": "none"}, "notes_on_the_results": {"notes": ["The bands are r²SCAN's, corrected by a fit to HSE06's own levels at 34 k-points. Near the edges the fit misses a point that is left out of it by about 1 meV, on average.", "The bands have a gap of 2.87 eV, against a gap of 2.40 eV in r²SCAN with spin–orbit coupling.", "The sums count the calculated bands' states within 1.2 eV of the band edges, with BoltzTraP2's limit on the Fermi function's argument (fd._FD_XMAX) set to 60. For the second set, our script finds the mean squared velocity at each energy in bins of 0.005 meV, on up to eight randomly shifted k-meshes.", "BoltzTraP2 interpolated the bands from 406 k-points that symmetry leaves distinct, and misses further points near the edges by about 3 meV. The crystal's lattice planes lie up to 20.7 Å apart, so each k-point near a band edge was put on a line of 16 across the zone, at right angles to those planes. As a check, the sums were repeated with lines of half as many, and with a Fourier series that is smoother from one line to the next, each time with other random shifts. That changes the given tables of Seebeck coefficients and conductivities by 4% or less, with a coefficient's size taken as at least 86 μV/K and at most 500. Any that it changes by over 5%, or doesn't give, is null, as is an axis's coefficient wherever its conductivity is. So is any mass or power factor that rests on one, or itself changes by over 10%, or whose best doping isn't settled.", "The highest power factor is sought among the dopings of 10¹⁷ to 10²¹ per cm³ that give the coefficient the carriers' own sign, and leave the Fermi level within 0.5 eV of the gap. At 900 K it is still rising at one of those limits."]}, "run_times": {"this_property": ["r²SCAN single point, 2 runs (9 atoms): 12 s (36 k-points) and 24 s (162 k-points) on 4 vCPUs (AMD EPYC).", "r²SCAN single point with band energies, 3 runs (9 atoms, 36 k-points): from 15 s (bands at 22 k-points) to 26 s (bands at 30 k-points) on 4 vCPUs (AMD EPYC), summing to 63 s.", "r²SCAN+SOC single point with band energies, 3 runs (9 atoms, 36 k-points): from 20 s (bands at 24 k-points) to 53 s (bands at 84 k-points) on 16 vCPUs (AMD EPYC), summing to 96 s.", "r²SCAN+SOC single point with band energies (9 atoms, 36 k-points, bands at 4 k-points): 32 s on 4 vCPUs (AMD EPYC).", "Gaussian-process model of a hybrid's correction to the bands, 3 runs: 1 to 2 s each on 4 vCPUs (Intel Xeon), summing to 5 s.", "HSE06+SOC single point with band energies, 3 runs (9 atoms, 16 k-points, light settings): from 2.2 min (bands at 9 k-points) to 2.8 min (bands at 12 k-points) on 32 vCPUs (AMD EPYC), summing to 7.3 min.", "r²SCAN+SOC single point with band energies, 4 runs (9 atoms, 36 k-points): from 89 s (bands at 77 k-points) to 2.1 min (bands at 76 k-points) on 16 vCPUs (Intel Xeon), summing to 6.8 min.", "BoltzTraP2, band interpolation and Boltzmann transport, 3 runs (9 atoms, 30 bands): from 67 s (206 irreducible k-points) to 2.9 min (406 irreducible k-points) on 4 vCPUs (AMD EPYC), summing to 5.4 min.", "Together these used 6.7 vCPU-hours."]}}